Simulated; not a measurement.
{"formula": "Mg3NF3", "space_group": "Pm-3m", "property": "elastic stiffness", "method": {"name": "r²SCAN, from the stresses under strains of about 1% with the atoms relaxed, at 0 K", "program": "dft", "known_error": "In our tests of r²SCAN on semiconductors and insulators without moments, the bulk modulus was typically 6% from the measured one (167 crystals), and the shear modulus 4%, mostly too high (57)."}, "notes": ["The constants are the independent ones, in Voigt's notation.", "The first three moduli are a polycrystal's, as Hill's means of Reuss's and Voigt's bounds, and they give the sound speeds and the Debye temperature. The hydrostatic bulk modulus is a single crystal's, in the limit of zero pressure. The minimum conductivity is Cahill's estimate of what vibrations alone would carry in the same solid fully disordered, at high temperature, and isn't the crystal's.", "An elastically stable crystal can still have unstable vibrations.", "The remaining notes are on the crystal's structure and ground state.", "The gap in r²SCAN is typically 20 to 30% too narrow, by our tests."], "structure": {"cell": {"a": 4.205}, "sites": [["Mg", "3c", 0, 0.5, 0.5], ["N", "1b", 0.5, 0.5, 0.5], ["F", "3d", 0.5, 0, 0]], "relaxed_in": "r²SCAN", "starting_structure": "a measured one from the Crystallography Open Database"}, "values": {"bulk_modulus_GPa": 120, "shear_modulus_GPa": 92.4, "young_modulus_GPa": 220, "poisson_ratio": 0.19, "elastically_stable": true, "elastic_constants_GPa": {"C11": 236, "C12": 61.3, "C44": 95.9}, "density_g_per_cm3": 3.21, "hydrostatic_bulk_modulus_GPa": 120, "bulk_modulus_bounds_GPa": [120, 120], "shear_modulus_bounds_GPa": [92.3, 92.5], "universal_anisotropy_index": 0.01, "bulk_over_shear_modulus": 1.29, "young_moduli_along_x_y_z_GPa": [211, 211, 211], "linear_compressibilities_along_x_y_z_per_TPa": [2.79, 2.79, 2.79], "longitudinal_sound_speed_km_per_s": 8.69, "transverse_sound_speed_km_per_s": 5.36, "mean_sound_speed_km_per_s": 5.92, "debye_temperature_K": 801, "minimum_lattice_thermal_conductivity_W_per_m_K": 2.2}, "measured": ["Measured: density 3.18 g/cm³ (cubic, X-ray density, powder X-ray diffraction)."], "ground_state": {"method": "r²SCAN", "program": "dft", "energy_above_hull_meV_per_atom": 0, "magnetic_order": "none"}, "run_times": {"this_property": ["r²SCAN relaxation in a fixed cell for the elastic constants, 2 runs (7 atoms, 256 k-points, 1 step): 5 s each on 4 vCPUs (AMD EPYC)."]}}